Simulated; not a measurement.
{"formula": "C7H11N3O5", "space_group": "P2_1", "property": "band gap under pressure", "method": {"name": "r²SCAN+rVV10, from cells of slightly less and more volume with the shape and atoms relaxed, at 0 K", "program": "dft", "known_error": "In our tests of r²SCAN on nine mostly stiff crystals without moments, the gap's dE/d ln V was on average 1.0 eV from the measured one and its dE/dP 7 meV per GPa, though a soft crystal's error per GPa can be many times that."}, "notes": ["Its molecules, chains or layers are only weakly bound to one another, so the modulus, and any slope per GPa, is rough.", "The remaining notes are on the crystal's structure and ground state.", "In a crystal of molecules, the gap in r²SCAN+rVV10 was typically 35 to 45% narrower than by G₀W₀ in our tests."], "caution": "Some of these results are doubtful; see the notes after them.", "structure": {"cell": {"a": 8.346, "b": 5.126, "c": 10.142, "beta": 96.47}, "sites": [["C", "2a", 0.0007, 0, 0.1679], ["C", "2a", 0.0806, 0.87, 0.2922], ["C", "2a", 0.1563, 0.6219, 0.8003], ["C", "2a", 0.1699, 0.2766, 0.6317], ["C", "2a", 0.2647, 0.4151, 0.7478], ["C", "2a", 0.3337, 0.66, 0.3774], ["C", "2a", 0.3595, 0.4051, 0.1982], ["H", "2a", 0.024, 0.3537, 0.9103], ["H", "2a", 0.0793, 0.1499, 0.134], ["H", "2a", 0.1081, 1.0134, 0.3722], ["H", "2a", 0.1291, 0.7674, 0.7218], ["H", "2a", 0.1461, 0.4158, 0.5496], ["H", "2a", 0.2377, 0.1116, 0.5986], ["H", "2a", 0.2287, 0.6601, 0.0707], ["H", "2a", 0.2716, 0.9191, 0.8907], ["H", "2a", 0.3689, 0.5104, 0.712], ["H", "2a", 0.3649, 0.3126, 0.9282], ["H", "2a", 0.4985, 0.3479, 0.3893], ["O", "2a", 0.0203, 0.1712, 0.6641], ["O", "2a", 0.2324, 0.747, 0.9153], ["O", "2a", 0.3197, 0.2277, 0.8464], ["O", "2a", 0.3471, 0.7499, 0.4904], ["O", "2a", 0.4105, 0.2443, 0.1246], ["N", "2a", 0.2326, 0.754, 0.2716], ["N", "2a", 0.2367, 0.5787, 0.1653], ["N", "2a", 0.411, 0.4492, 0.3313]], "relaxed_in": "r²SCAN+rVV10", "starting_structure": "a measured one from the Crystallography Open Database"}, "values": {"gap_slope_with_pressure_meV_per_GPa": -69.3, "gap_slope_with_log_volume_eV": 1.07, "least_direct_gap_slope_with_log_volume_eV": 0.77, "hydrostatic_bulk_modulus_GPa": 15.4}, "ground_state": {"method": "r²SCAN+rVV10", "program": "dft", "energy_above_hull_meV_per_atom": 220, "band_gap_eV": 4.98, "magnetic_order": "none"}, "notes_on_the_results": {"notes": ["With 2% less and more volume (steps of 0.02 in ln V), and the shape and atoms relaxed, the pressure changes by +0.33 and −0.29 GPa, which is a bulk modulus of 15.4 GPa. Each 1% of volume changes a by 0.46%, b by 0.41% and c by 0.19%, and the angles too.", "The r²SCAN+rVV10 gap changes by −22 meV when squeezed and by +21 meV when stretched, so dE/d ln V is 1.07 eV and dE/dP is −69.3 meV per GPa.", "The least direct gap changes by −16 meV when squeezed and by +15 meV when stretched, so its dE/d ln V is 0.77 eV and its dE/dP is −49.7 meV per GPa.", "A slope of under 1 eV in the volume is within the method's error, so even its sign is unsure.", "The remaining notes are on the crystal's structure and ground state.", "Its volume ends 5% smaller than in the measured structure from which it began. The calculation leaves out thermal and zero-point expansion."]}, "run_times": {"this_property": ["r²SCAN+rVV10 relaxation in a fixed cell, 9 runs (52 atoms, 96 k-points): from 31 s (1 step) to 2.6 min (10 steps) on 16 vCPUs (Intel Xeon), summing to 15 min.", "r²SCAN+rVV10 single point with band energies, 3 runs (52 atoms, 24 k-points, bands at 34 k-points): 17 to 32 s each on 16 vCPUs (Intel Xeon), summing to 73 s.", "Together these used 4.3 vCPU-hours."]}}